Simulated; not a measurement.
{"material": "amorphous Si₆₀B₃₂Zr₈ oxide", "family": "silicate glasses and oxynitrides", "design": {"base": "Si", "second": "B", "second_percent": 32, "third": "Zr", "third_percent": 8, "fourth": null, "fourth_percent": 0, "nitrogen": 0}, "nominal_atomic_percent": {"B": 11.27, "O": 64.79, "Si": 21.13, "Zr": 2.82}, "method": "One cell of this glass, which learned potentials quenched from the melt and DFT then relaxed. One cell's values scatter about the glass's. Springs kept the hot anions from pairing. So fast a quench leaves more disorder than a real glass has, and the composition may really crystallise or unmix. VASP then calculated the cells in r²SCAN+rVV10 at one k-point, without spin. A learned potential proposes how the ions follow a strain or a field, and directions in which it slides are pinned. That can leave one cell's modulus a fifth too high. The moduli are Voigt's averages, an upper bound. Neighbours are counted within 1.32 times the cation's usual distance to its three nearest anions, and their means are over the cations. The mean bond length averages each kind of bond's median. The formation energy is from the elements' crystals and molecules, with no correction. The electrons' responses are plain r²SCAN's. The spectrum is of independent electrons on a finer mesh, with the empty bands raised by HSE06's shift. Tauc's line is fitted where α is 30,000 to 100,000 per cm, and no gap is given where it ends well below the cells' lowest transitions. The index is at 633 nm, from ε∞ in a finite field, with that spectrum's dispersion.", "check_against_measurements": {"summary": "Against measurements on dense films and bulk glasses of oxides and oxynitrides, this method's mean error, and its root-mean-square error in a change, were: density 1% low and 5% (45 cases); Young's modulus 18% low and 21% (29 cases); index 1% high and 3% (34 cases); dielectric constant κ 3% low and 37% (76 cases); Tauc gap 13% low and 23% (31 cases, and 1 with no value). Over amorphous materials of all sorts, they were 1% high and 2% for 50 bond lengths, and 1% high and 13% for 53 coordination numbers. No formation energy or thermal conductivity was compared.", "properties": {"density": {"bar": "met", "least_change_taken_as_resolved": "12%"}, "Young's modulus": {"bar": "missed, with an error in a change of 21% (23% among films), against a bar of 11% and 64% for predicting no change", "least_change_taken_as_resolved": "26%"}, "refractive index": {"bar": "missed, with an error in a change of 4.1% among films, against a bar of 3.5% and 19% for predicting no change", "least_change_taken_as_resolved": "7%"}, "dielectric constant κ": {"bar": "missed, with an error in a change of 37% (45% among films), against a bar of 15% and 90% for predicting no change", "least_change_taken_as_resolved": "57%"}, "Tauc gap": {"bar": "missed, with an error in a change of 23%, against a bar of 9% and 39% for predicting no change", "least_change_taken_as_resolved": "26%"}, "mean bond length": {"bar": "missed, with an error in a change of 2.7% among films, against a bar of 2% and 22% for predicting no change", "least_change_taken_as_resolved": "4%"}, "mean coordination number": {"bar": "missed, with an error in a change of 13% (15% among films), against a bar of 10% and 69% for predicting no change", "least_change_taken_as_resolved": "17%"}}}, "atoms_in_the_cell": {"B": 12, "O": 64, "Si": 21, "Zr": 2}, "density_g_per_cm3": 2.302, "youngs_modulus_gpa": 47.913, "mean_coordination": 3.743, "mean_bond_length_angstrom": 1.586, "formation_energy_ev_per_atom": -2.851, "static_dielectric_constant": 4.284, "refractive_index": 1.506, "tauc_gap_ev": 6.686, "bulk_modulus_gpa": 23.715, "shear_modulus_gpa": 20.594, "electronic_dielectric_constant": 2.242, "hse06_gap_between_levels_at_gamma_ev": 6.232, "failures": [], "structure_from_the_learned_potential": {"cubic_cell_side_angstrom": 11.212, "positions_angstrom": {"B": [[2.862, 3.879, 0.428], [7.361, 3.19, 6.761], [6.578, 7.341, 0.599], [10.321, 3.106, 3.26], [10.386, 5.322, 0.19], [8.053, 3.807, 2.737], [6.348, 10.295, 9.687], [2.682, 6.125, 8.331], [5.938, 11.087, 0.726], [4.662, 3.274, 10.182], [2.6, 3.746, 5.451], [0.013, 9.284, 7.847]], "O": [[5.31, 3.626, 0.118], [9.423, 3.97, 2.666], [2.919, 10.301, 4.958], [7.474, 7.908, 10.926], [3.588, 3.834, 6.349], [9.876, 2.04, 4.021], [5.001, 0.43, 1.538], [0.707, 9.607, 0.548], [0.164, 1.473, 7.561], [4.814, 1.0, 4.613], [6.114, 6.086, 0.318], [2.083, 6.035, 7.1], [4.25, 8.944, 6.663], [2.489, 3.366, 1.588], [0.421, 3.287, 3.041], [8.545, 1.881, 11.122], [8.555, 2.814, 6.179], [5.819, 11.085, 6.725], [2.569, 0.729, 0.296], [5.026, 3.188, 8.954], [7.152, 4.234, 7.524], [10.011, 8.313, 10.484], [4.904, 8.92, 4.014], [3.961, 5.815, 8.56], [6.175, 8.033, 1.71], [7.502, 0.79, 4.871], [5.79, 6.188, 6.352], [7.274, 11.184, 1.011], [6.706, 7.074, 4.105], [7.503, 3.108, 3.756], [2.771, 7.595, 4.844], [8.467, 6.795, 6.168], [5.907, 9.474, 8.702], [2.918, 5.169, 0.113], [7.572, 10.94, 9.651], [0.839, 9.773, 6.894], [7.246, 4.315, 1.785], [10.241, 3.984, 11.2], [2.329, 1.365, 5.59], [9.255, 6.092, 0.21], [9.649, 2.868, 8.981], [1.666, 8.027, 2.579], [3.18, 9.79, 1.517], [7.688, 4.187, 10.375], [1.846, 5.554, 3.126], [10.636, 5.77, 6.933], [9.781, 10.853, 11.092], [1.263, 4.114, 5.681], [1.75, 6.45, 9.305], [3.235, 2.966, 10.549], [6.804, 8.666, 6.293], [10.302, 8.325, 7.564], [4.174, 6.751, 2.845], [2.901, 3.429, 4.134], [2.746, 0.836, 8.808], [5.518, 10.496, 10.765], [2.817, 0.786, 2.934], [0.753, 3.98, 8.249], [6.183, 2.469, 6.378], [0.797, 2.091, 10.039], [0.411, 5.9, 0.304], [2.453, 7.692, 0.167], [8.824, 6.66, 8.832], [0.168, 9.927, 9.102]], "Si": [[5.72, 9.518, 7.103], [1.88, 3.939, 3.004], [9.005, 3.25, 10.412], [3.246, 0.635, 4.484], [5.513, 7.657, 3.16], [3.7, 8.894, 5.131], [2.622, 6.951, 3.349], [3.399, 0.168, 1.56], [6.632, 4.563, 0.333], [8.407, 2.133, 4.713], [10.786, 9.691, 10.606], [8.846, 7.237, 10.349], [0.008, 2.619, 8.683], [2.311, 1.548, 10.167], [6.066, 1.016, 5.626], [0.84, 5.005, 6.979], [1.848, 6.298, 10.887], [8.316, 0.29, 11.006], [6.929, 7.127, 5.747], [1.953, 8.81, 1.199], [9.549, 6.892, 7.368]], "Zr": [[1.679, 0.338, 7.151], [5.105, 4.594, 7.385]]}}, "structure_relaxed_by_dft": {"cubic_cell_side_angstrom": 11.158, "positions_angstrom": {"B": [[2.847, 3.835, 0.363], [7.39, 3.21, 6.762], [6.466, 7.34, 0.588], [10.278, 3.039, 3.183], [10.348, 5.387, 0.161], [7.999, 3.763, 2.717], [6.36, 10.257, 9.683], [2.664, 6.131, 8.229], [5.96, 11.038, 0.781], [4.652, 3.223, 10.102], [2.562, 3.628, 5.431], [0.021, 9.184, 7.759]], "O": [[5.269, 3.601, 0.101], [9.368, 3.871, 2.561], [2.901, 10.337, 5.054], [7.356, 7.889, 10.845], [3.551, 3.766, 6.331], [9.842, 1.998, 3.985], [5.015, 0.423, 1.6], [0.749, 9.508, 0.471], [0.182, 1.391, 7.529], [4.798, 1.062, 4.616], [6.031, 6.065, 0.353], [2.029, 5.973, 7.021], [4.202, 8.898, 6.692], [2.515, 3.372, 1.553], [0.43, 3.232, 2.962], [8.524, 1.928, 11.128], [8.578, 2.803, 6.183], [5.76, 11.041, 6.712], [2.592, 0.686, 0.313], [5.032, 3.142, 8.879], [7.17, 4.268, 7.507], [9.86, 8.364, 10.395], [4.827, 8.923, 4.03], [3.944, 5.796, 8.455], [6.056, 8.06, 1.683], [7.484, 0.782, 4.888], [5.725, 6.134, 6.236], [7.303, 11.139, 1.055], [6.664, 7.097, 4.045], [7.488, 3.118, 3.796], [2.686, 7.611, 4.851], [8.404, 6.743, 6.117], [5.919, 9.436, 8.694], [2.868, 5.098, 11.121], [7.581, 10.91, 9.643], [0.848, 9.645, 6.787], [7.152, 4.281, 1.808], [10.233, 4.05, 11.078], [2.308, 1.448, 5.602], [9.2, 6.134, 0.237], [9.605, 2.811, 8.945], [1.597, 7.981, 2.565], [3.185, 9.725, 1.58], [7.653, 4.203, 10.343], [1.807, 5.516, 3.145], [10.537, 5.652, 6.925], [9.824, 10.885, 11.023], [1.218, 4.007, 5.65], [1.766, 6.555, 9.204], [3.232, 2.889, 10.457], [6.746, 8.616, 6.278], [10.246, 8.228, 7.512], [4.108, 6.743, 2.869], [2.894, 3.382, 4.096], [2.752, 0.745, 8.761], [5.526, 10.464, 10.76], [2.792, 0.787, 2.947], [0.781, 3.913, 8.237], [6.196, 2.486, 6.384], [0.797, 2.012, 10.007], [0.416, 5.993, 0.252], [2.563, 7.628, 0.211], [8.739, 6.615, 8.793], [0.193, 9.857, 9.001]], "Si": [[5.681, 9.476, 7.106], [1.876, 3.905, 2.968], [8.978, 3.274, 10.364], [3.229, 0.713, 4.497], [5.435, 7.673, 3.146], [3.637, 8.885, 5.161], [2.551, 6.929, 3.368], [3.412, 0.154, 1.596], [6.575, 4.552, 0.347], [8.401, 2.117, 4.72], [10.751, 9.666, 10.51], [8.745, 7.239, 10.294], [0.019, 2.545, 8.645], [2.313, 1.471, 10.116], [6.047, 1.036, 5.631], [0.811, 4.913, 6.941], [1.871, 6.313, 10.778], [8.334, 0.332, 10.991], [6.878, 7.094, 5.686], [1.972, 8.747, 1.196], [9.473, 6.807, 7.329]], "Zr": [[1.702, 0.257, 7.092], [5.086, 4.547, 7.314]]}}, "run_times": ["melt and quench on the learned potential PET-MAD-S 1.6, 6 runs (97 to 102 atoms): 7,057 to 8,388 s each on 4 vCPUs (AMD EPYC).", "r²SCAN+rVV10 relaxation in VASP, 6 runs (97 to 102 atoms): 224 to 843 s each on 16 vCPUs (AMD EPYC, Intel Xeon).", "r²SCAN response to a field in VASP, 4 runs (97 to 102 atoms): 838 to 1,866 s each on 16 vCPUs (AMD EPYC, Intel Xeon).", "r²SCAN response to a field in VASP (again, by damped steps, as the Born charges had missed their sum rule), 3 runs (97 to 102 atoms): 1,143 to 3,081 s each on 16 vCPUs (AMD EPYC, Intel Xeon).", "r²SCAN+rVV10 force constants in VASP, 4 runs (97 to 102 atoms): 421 to 602 s each on 16 vCPUs (AMD EPYC, Intel Xeon).", "r²SCAN+rVV10 elastic constants in VASP, 6 runs (97 to 102 atoms): 674 to 1,659 s each on 16 vCPUs (AMD EPYC, Intel Xeon).", "HSE06 levels in VASP, 4 runs (97 to 102 atoms): 124 to 231 s each on 16 vCPUs (AMD EPYC, Intel Xeon).", "r²SCAN optical spectrum in VASP, 4 runs (97 to 102 atoms): 427 to 727 s each on 16 vCPUs (AMD EPYC, Intel Xeon)."]}